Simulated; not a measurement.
{"material": "amorphous SiO₂/largely crystalline HfO₂ with an oxide layer of 75% Sc and 25% La", "family": "dipole layers between amorphous silica and largely crystalline hafnia", "design": {"dopant": "La", "codopant": "Sc", "share": 75}, "added_cations_1e14_per_cm2": {"La": 1.81, "Sc": 5.44}, "method": "Learned potentials made this structure. NEP89 quenched the two films, and PET-MAD relaxed them, and then, with every mass set to 25 u, melted the middle of the stack at 5000 K, held it at 3200 K for 4.5 ps, cooled it to 1400 K in 9 ps and then to 100 K, and relaxed it. r²SCAN at 500 eV (PAW, Γ point, dipole correction) then relaxed it for up to 12 steps, towards 0.12 eV/Å. Atoms tagged 0 stayed where the potentials put them, and those tagged 2 moved as one body. The undoped stacks' and crystalline oxides' values were calculated beforehand in the DFT code, with the same PAW files. A threshold shift is the vacuum step of a blank, which is the same stack with a layer of HfO₂, less this stack's.", "check_against_measurements": "This method missed its check: for six elements, differences between mean shifts were 0.32 V off, where 0.25 was allowed and predicting no change gives 0.44. That supports a large change's direction, and not its size. The other quantities are unchecked. Measured with Sc alone, in other stacks: −0.05 V for a whole film of its oxide, with fixed charge taken out (Adachi et al., ECS Transactions 11(4), 157, 2007).", "limits": "There is no silicon channel, gate metal or fixed charge, and the layer was put at the interface by hand. The potentials have no explicit long-range electrostatics. PET-MAD's energies favour large dipoles more than r²SCAN's do, so it probably exaggerates differences between layers. The slab's free faces can set its gap. The melt's height is fixed by an assumed volume for each oxide, which the added thickness mostly repeats.", "note": "This is one small glass. Its step scatters from glass to glass by 0.6 to 1.2 V, depending on the layer, so only the mean of many is a prediction. A state's shares are as the DFT code divides it among the atoms, and another division would give other shares.", "zero_of_the_shifts": "The blank only adds HfO₂ to HfO₂, which should shift nothing, yet its vacuum step lies 0.26 ± 0.05 V from that of the stack with no layer, for an unknown cause. So the zero of these shifts is unsure by about that much, and those from the blank were mostly more negative than the measured ones.", "threshold_shift_of_all_cells_V": {"mean": -0.344, "standard_error": 0.061, "cells": 128, "mean_from_the_stack_with_no_layer": -0.079}, "r2SCAN": {"vacuum_step_hafnia_less_silica_eV": -0.224, "slab_gap_eV": 4.119, "highest_filled_state_shares": {"O": 0.95, "Si": 0.01, "Hf": 0.02, "Sc": 0.03, "La": 0.0}, "lowest_empty_state_shares": {"O": 0.25, "Si": 0.01, "Hf": 0.1, "Sc": 0.58, "La": 0.06}, "threshold_shift_V": -0.23, "largest_force_left_eV_per_angstrom": 0.141, "dopants": {"La": {"effective_coordination_number": 3.89, "oxygen_bond_angstrom": 2.382, "share_of_its_oxygens_on_Si": 0.5, "share_of_its_oxygens_on_Hf": 0.25}, "Sc": {"effective_coordination_number": 5.09, "oxygen_bond_angstrom": 2.079, "share_of_its_oxygens_on_Si": 0.45, "share_of_its_oxygens_on_Hf": 0.55}}, "Si_O_Si_bridges": 40, "oxygens_on_one_Si": 17, "O_O_bonds": 0}, "structure_from_the_learned_potentials": {"cell_angstrom": [10.5, 10.5, 29.0], "elements": "O O Si Si Si O O O Si O O Si O O Si O Si O Si Si O O O O O Si O Si O O O O Si O Si Si O O Si O O O O Si O O O O O O Si O O Si O O O O O O Si O Si O Si Si O O O Si Si O O O O O O O Hf O O Hf O Hf O Hf Hf O Hf O Hf Hf O O Hf O O O Hf O O O O O O Hf O O Hf O O Hf O O Hf O Hf O Hf O Hf Hf Hf O Hf O Hf O O O Hf O O O O O O O O O Hf O O Hf Sc O O Sc O O La O Sc O O O Sc Sc Sc O O La O O", "tags": "11100011100110011011101000011110000000100010011110101111001111101011100022111121112122111221121122212221122111211111211112212211121212112211111211111111111111111111", "positions_angstrom": [[5.975, 0.287, 10.906], [9.24, 0.576, 10.76], [2.149, 6.268, 11.259], [5.177, 0.056, 6.823], [10.236, 8.836, 7.208], [8.065, 0.122, 8.522], [5.118, 8.405, 14.181], [2.036, 9.546, 10.053], [6.353, 2.114, 16.483], [1.141, 4.42, 7.602], [4.697, 5.555, 5.642], [1.612, 3.652, 13.022], [9.55, 1.912, 12.681], [2.021, 5.082, 5.237], [1.091, 3.98, 6.036], [7.955, 6.701, 15.075], [8.169, 10.476, 15.167], [6.965, 6.523, 6.785], [8.973, 9.934, 9.651], [4.819, 4.048, 9.275], [1.566, 6.272, 9.716], [5.476, 10.496, 8.385], [8.027, 6.671, 9.2], [4.266, 1.364, 6.423], [8.49, 2.088, 6.793], [3.159, 6.142, 5.768], [2.283, 10.496, 5.452], [5.142, 0.921, 9.687], [1.461, 2.097, 12.446], [0.924, 1.42, 10.218], [6.213, 7.231, 11.16], [9.384, 10.019, 6.412], [2.674, 8.983, 5.966], [4.204, 9.258, 6.543], [2.622, 1.268, 6.436], [8.585, 3.684, 6.449], [8.774, 4.814, 7.629], [2.877, 6.382, 7.355], [2.139, 0.623, 9.56], [6.706, 0.15, 6.216], [2.934, 7.616, 5.084], [1.292, 8.655, 6.797], [1.461, 7.644, 11.899], [8.154, 0.487, 6.944], [1.854, 2.555, 5.857], [8.148, 8.855, 10.517], [3.233, 4.406, 9.102], [7.477, 2.307, 17.657], [5.416, 4.706, 10.634], [9.471, 7.399, 7.016], [4.799, 7.77, 15.62], [7.084, 4.106, 5.858], [8.732, 6.682, 11.833], [0.1, 1.145, 11.664], [5.404, 2.514, 9.38], [7.964, 9.838, 13.706], [10.009, 3.853, 5.603], [5.543, 4.683, 8.006], [1.754, 4.864, 11.933], [0.775, 2.658, 15.991], [7.812, 7.28, 10.683], [0.369, 4.072, 13.955], [1.862, 9.231, 11.642], [2.164, 1.002, 7.995], [5.277, 5.959, 11.658], [2.068, 5.464, 8.418], [3.012, 3.348, 13.82], [3.586, 1.018, 10.159], [5.097, 0.854, 13.318], [8.352, 6.4, 7.648], [6.032, 5.204, 6.532], [10.206, 9.215, 8.789], [9.399, 3.402, 22.272], [1.893, 10.263, 21.653], [9.966, 1.862, 20.394], [7.646, 4.572, 20.143], [8.051, 9.437, 16.451], [3.74, 6.527, 11.461], [3.336, 8.663, 22.101], [10.351, 3.867, 18.161], [5.734, 3.46, 15.872], [8.317, 7.297, 16.949], [9.978, 8.746, 23.916], [5.811, 3.665, 20.932], [1.924, 1.668, 23.578], [3.105, 1.626, 21.915], [6.671, 9.878, 18.042], [5.063, 5.69, 21.148], [6.691, 5.039, 14.799], [4.153, 3.445, 22.067], [8.71, 1.483, 22.067], [0.521, 0.092, 19.903], [4.912, 9.866, 19.211], [6.834, 4.819, 22.812], [5.938, 0.052, 21.063], [7.431, 0.035, 19.7], [9.79, 7.096, 22.03], [7.236, 7.809, 23.843], [5.961, 6.683, 22.891], [2.52, 10.261, 17.958], [9.904, 10.238, 21.776], [1.528, 3.618, 21.778], [2.005, 8.714, 23.732], [7.294, 8.014, 18.627], [3.169, 9.723, 12.46], [0.65, 6.989, 23.491], [1.747, 6.878, 21.793], [2.111, 1.713, 19.981], [6.406, 6.31, 19.546], [3.24, 7.94, 16.126], [1.916, 5.093, 23.801], [3.761, 1.24, 18.602], [2.094, 6.998, 18.198], [9.544, 0.846, 15.279], [0.837, 0.521, 16.32], [0.046, 8.661, 19.649], [8.743, 5.306, 22.032], [4.683, 6.762, 18.6], [0.689, 3.474, 19.918], [10.09, 6.626, 17.389], [0.959, 6.984, 19.867], [3.047, 5.239, 22.092], [0.536, 3.451, 23.472], [7.055, 1.182, 15.318], [8.406, 8.606, 22.438], [9.92, 1.486, 23.76], [3.614, 8.477, 18.244], [10.299, 5.266, 20.404], [0.024, 0.596, 18.086], [7.403, 10.399, 22.436], [3.546, 5.086, 18.214], [9.94, 5.277, 23.813], [0.492, 9.166, 15.644], [5.42, 8.454, 21.654], [7.472, 6.972, 21.321], [2.429, 4.924, 19.864], [3.966, 6.829, 23.153], [4.331, 0.087, 22.339], [4.744, 1.72, 20.313], [7.37, 5.688, 17.756], [8.375, 3.983, 18.09], [6.888, 2.104, 21.556], [3.353, 2.983, 17.778], [0.712, 10.336, 23.366], [3.166, 1.168, 13.463], [5.72, 5.476, 13.109], [0.439, 6.487, 14.87], [0.272, 4.809, 16.119], [2.662, 1.011, 15.349], [5.372, 8.712, 16.871], [7.225, 1.685, 12.392], [5.269, 6.229, 15.759], [5.213, 9.529, 12.622], [7.642, 3.51, 13.746], [2.303, 4.973, 16.534], [2.851, 8.309, 20.177], [2.724, 3.079, 15.839], [1.284, 7.5, 16.286], [9.42, 2.82, 14.544], [0.61, 10.11, 12.244], [8.762, 4.191, 16.052], [9.664, 7.817, 13.534], [5.316, 4.318, 19.045], [5.361, 1.064, 17.26]]}, "structure_after_r2SCAN": {"cell_angstrom": [10.5, 10.5, 29.0], "elements": "O O Si Si Si O O O Si O O Si O O Si O Si O Si Si O O O O O Si O Si O O O O Si O Si Si O O Si O O O O Si O O O O O O Si O O Si O O O O O O Si O Si O Si Si O O O Si Si O O O O O O O Hf O O Hf O Hf O Hf Hf O Hf O Hf Hf O O Hf O O O Hf O O O O O O Hf O O Hf O O Hf O O Hf O Hf O Hf O Hf Hf Hf O Hf O Hf O O O Hf O O O O O O O O O Hf O O Hf Sc O O Sc O O La O Sc O O O Sc Sc Sc O O La O O", "tags": "11100011100110011011101000011110000000100010011110101111001111101011100022111121112122111221121122212221122111211111211112212211121212112211111211111111111111111111", "positions_angstrom": [[6.056, 0.452, 10.89], [9.351, 0.603, 10.664], [2.106, 6.482, 11.184], [5.177, 0.056, 6.823], [10.236, 8.836, 7.208], [8.065, 0.122, 8.522], [5.16, 8.696, 14.06], [2.032, 9.745, 10.101], [6.329, 2.511, 16.337], [1.141, 4.42, 7.602], [4.697, 5.555, 5.642], [1.461, 3.918, 12.936], [9.338, 2.247, 12.384], [2.021, 5.082, 5.237], [1.091, 3.98, 6.036], [7.935, 7.133, 14.99], [8.076, 10.848, 14.937], [6.965, 6.523, 6.785], [8.998, 9.949, 9.647], [4.819, 4.079, 9.288], [1.553, 6.386, 9.632], [5.476, 10.496, 8.385], [8.091, 6.681, 9.196], [4.266, 1.364, 6.423], [8.49, 2.088, 6.793], [3.159, 6.142, 5.768], [2.283, 10.496, 5.452], [5.174, 0.967, 9.664], [1.302, 2.335, 12.459], [0.969, 1.661, 10.211], [6.196, 7.23, 10.947], [9.384, 10.019, 6.412], [2.674, 8.983, 5.966], [4.204, 9.258, 6.543], [2.622, 1.268, 6.436], [8.585, 3.684, 6.449], [8.774, 4.814, 7.629], [2.877, 6.382, 7.355], [2.144, 0.791, 9.582], [6.706, 0.15, 6.216], [2.934, 7.616, 5.084], [1.292, 8.655, 6.797], [1.524, 7.882, 11.867], [8.154, 0.487, 6.944], [1.854, 2.555, 5.857], [8.198, 8.876, 10.549], [3.233, 4.418, 9.118], [7.377, 2.667, 17.582], [5.399, 4.684, 10.705], [9.471, 7.399, 7.016], [4.774, 8.13, 15.495], [7.084, 4.106, 5.858], [8.661, 6.702, 11.853], [0.033, 1.361, 11.605], [5.511, 2.574, 9.396], [7.62, 10.16, 13.561], [10.009, 3.853, 5.603], [5.543, 4.683, 8.006], [1.606, 5.105, 11.838], [0.658, 2.949, 15.868], [7.808, 7.305, 10.657], [0.203, 4.339, 13.841], [1.932, 9.495, 11.709], [2.164, 1.002, 7.995], [5.226, 6.091, 11.593], [2.068, 5.464, 8.418], [2.891, 3.679, 13.694], [3.626, 1.194, 10.105], [5.121, 1.471, 13.166], [8.352, 6.4, 7.648], [6.032, 5.204, 6.532], [10.206, 9.215, 8.789], [9.358, 3.84, 22.057], [1.852, 10.701, 21.439], [9.943, 2.299, 20.184], [7.608, 4.998, 19.948], [7.974, 9.871, 16.261], [3.711, 6.612, 11.301], [3.295, 9.101, 21.887], [10.22, 4.24, 17.977], [5.734, 3.871, 15.755], [8.38, 7.754, 16.827], [9.937, 9.184, 23.702], [5.763, 4.099, 20.716], [1.883, 2.106, 23.364], [3.064, 2.064, 21.701], [6.631, 10.3, 17.864], [5.022, 6.127, 20.938], [6.695, 5.438, 14.777], [4.112, 3.883, 21.853], [8.67, 1.922, 21.853], [0.473, 0.511, 19.686], [4.864, 10.327, 19.009], [6.794, 5.257, 22.598], [5.9, 0.51, 20.866], [7.41, 0.426, 19.527], [9.749, 7.534, 21.816], [7.196, 8.247, 23.628], [5.92, 7.121, 22.677], [2.434, 10.692, 17.788], [9.863, 10.676, 21.562], [1.488, 4.056, 21.564], [1.964, 9.152, 23.517], [7.274, 8.451, 18.437], [3.246, 10.046, 12.466], [0.609, 7.427, 23.277], [1.706, 7.316, 21.578], [2.076, 2.145, 19.753], [6.362, 6.758, 19.337], [3.202, 8.325, 15.926], [1.875, 5.532, 23.586], [3.718, 1.656, 18.397], [2.097, 7.394, 17.998], [9.551, 1.041, 14.9], [0.764, 0.798, 16.14], [0.016, 9.07, 19.448], [8.703, 5.744, 21.818], [4.638, 7.211, 18.432], [0.665, 3.902, 19.697], [10.103, 6.95, 17.265], [0.917, 7.386, 19.642], [3.006, 5.677, 21.878], [0.495, 3.889, 23.258], [7.168, 1.699, 15.174], [8.365, 9.044, 22.224], [9.879, 1.924, 23.545], [3.554, 8.915, 18.049], [10.271, 5.687, 20.199], [-0.095, 0.952, 17.872], [7.362, 10.837, 22.221], [3.522, 5.53, 17.969], [9.899, 5.715, 23.598], [0.375, 9.391, 15.616], [5.38, 8.892, 21.44], [7.431, 7.418, 21.102], [2.403, 5.344, 19.622], [3.925, 7.268, 22.939], [4.291, 0.525, 22.125], [4.701, 2.175, 20.089], [7.379, 6.138, 17.567], [8.26, 4.375, 17.957], [6.842, 2.538, 21.333], [3.362, 3.412, 17.569], [0.671, 10.774, 23.151], [3.142, 1.497, 13.346], [5.625, 5.742, 13.082], [0.319, 6.773, 14.676], [0.117, 5.089, 15.945], [2.596, 1.346, 15.217], [5.311, 9.121, 16.717], [6.93, 2.596, 11.94], [5.205, 6.577, 15.701], [5.555, 10.073, 12.762], [7.566, 3.954, 13.55], [2.154, 5.348, 16.351], [2.812, 8.746, 19.967], [2.589, 3.417, 15.698], [1.285, 7.718, 16.087], [9.237, 3.059, 14.328], [0.637, 10.358, 12.285], [8.595, 4.518, 15.868], [9.6, 8.092, 13.379], [5.308, 4.776, 18.82], [5.298, 1.436, 16.997]]}, "run_times": ["melt and quench of 2 cells with the learned potential PET-MAD, 64 runs (164 atoms): 1,986 to 5,424 s each on 4 vCPUs (AMD EPYC, Intel Xeon).", "r²SCAN relaxation, 128 runs (164 atoms): 110 to 802 s each on 16 vCPUs (AMD EPYC, Intel Xeon).", "HSE06 single point, 4 runs (164 atoms): 373 to 626 s each on 16 vCPUs (AMD EPYC, Intel Xeon)."]}